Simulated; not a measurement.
{"formula": "Ta2CrFe", "space_group": "P4/mmm", "property": "magnetic moments under pressure", "method": {"name": "r²SCAN, from cells of slightly less and more volume with the shape and atoms relaxed, at 0 K", "program": "dft", "known_error": "In our tests of r²SCAN on three strongly magnetic metals, the net moment's fall with pressure was within 12% of the measured one in two of them, but three times too small in YFe₂, and in 29 crystals whose d ln m/d ln V was 1 or more, another meta-GGA found no magnetic order in half, and typically differed by a factor of two in the rest."}, "notes": ["The values leave out spin–orbit coupling.", "The remaining notes are on the crystal's structure and ground state.", "r²SCAN puts the magnetic metals Cr, Fe and Co too low in energy beside many of their compounds, so one that has been made can seem unstable, most of all where that element is among its competing phases.", "r²SCAN can give a metal moments that are too large, or that the real one lacks, and can choose the wrong order."], "caution": "Some of these results are doubtful; see the notes after them.", "structure": {"cell": {"a": 4.322, "c": 3.071}, "sites": [["Ta", "2e", 0, 0.5, 0.5], ["Cr", "1a", 0, 0, 0], ["Fe", "1c", 0.5, 0.5, 0]], "relaxed_in": "r²SCAN", "starting_structure": "a calculated one from the Open Quantum Materials Database"}, "values": {"log_moment_slope_with_log_volume": null, "hydrostatic_bulk_modulus_GPa": 215}, "ground_state": {"method": "r²SCAN", "program": "dft", "energy_above_hull_meV_per_atom": 56, "magnetic_order": "antiferromagnetic"}, "notes_on_the_results": {"notes": ["With 2% less and more volume (steps of 0.02 in ln V), and the shape and atoms relaxed, in the same magnetic order, the pressure changes by +4.77 and −3.82 GPa, which is a bulk modulus of 215 GPa. Each 1% of volume changes a by 0.32% and c by 0.36%.", "The integral of the spin density's size, which is 0.37 μB per atom, changes by −6.76% when squeezed and by +46.23% when stretched. Those make no single slope, as where the spin state changes. The squeezed side alone gives a d ln m/d ln V of 3.38 and the stretched side 23.11, and neither counts as a result.", "Its elastic constants give a hydrostatic bulk modulus of 228 GPa instead, so the modulus and any slopes are rough."]}, "run_times": {"this_property": ["r²SCAN relaxation in a fixed cell, 7 runs (8 atoms, 704 k-points, spin-polarised): from 9 s (1 step) to 58 s (3 steps) on 16 vCPUs, summing to 3.5 min."]}}